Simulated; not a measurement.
{"formula": "NaGdCu2F8", "space_group": "I422", "property": "refractive index and optical absorption", "method": {"name": "r²SCAN by independent particles, moved to HSE06's gap, without excitons, local fields, phonons or spin–orbit coupling", "program": "dft", "known_error": "We have no test on magnets, and in our tests on 54 other crystals with direct gaps over 1.2 eV, it missed the refractive index measured below the gap by 3% on average."}, "notes": ["The onsets share the error of HSE06's gap. In our tests on 44 magnetic insulators of 3d metals, HSE06 missed the measured gap, mostly an edge of absorption, by 0.7 eV on average, and was usually too wide.", "Coordinates of k are in the reciprocal axes of the conventional cell.", "The remaining notes are on the crystal's structure and ground state.", "r²SCAN can choose the wrong magnetic order, or give one to a crystal that really has none."], "caution": "Some of these results are doubtful; see the notes after them.", "values": {"refractive_index_at_long_wavelengths": 1.5, "electronic_permittivity": 2.24, "refractive_index_at_589_nm": 1.5, "refractive_index_at_589_nm_by_polarisation": {"across c": 1.5, "along c": 1.52}, "birefringence_at_long_wavelengths": 0.024, "birefringence_at_589_nm": 0.026, "abbe_number": 86, "onset_of_direct_absorption_at_1_per_μm_eV": 5.72, "onset_above_band_gap_eV": 0.46, "onset_of_direct_absorption_at_10_per_μm_eV": 7.52, "direct_absorption_at_589_nm_per_μm": 0, "efficiency_of_an_ideal_solar_cell_0.5_μm_thick_by_direct_absorption_percent": 0.0}, "structure": {"cell": {"a": 5.396, "c": 10.324}, "sites": [["Na", "2a", 0, 0, 0], ["Gd", "2b", 0, 0, 0.5], ["Cu", "4d", 0, 0.5, 0.25], ["F", "16k", 0.1711, 0.3147, 0.6227]], "relaxed_in": "r²SCAN", "starting_structure": "a calculated one from the Materials Project"}, "ground_state": {"method": "r²SCAN", "program": "dft", "energy_above_hull_meV_per_atom": 0, "magnetic_order": "ferrimagnetic", "kind_of_order_is_decided_in_this_method": false}, "notes_on_the_results": {"notes": ["Every transition is moved up by 3.37 eV, which makes the least direct gap 5.57 eV, as in HSE06. The band gap in HSE06 is 5.26 eV, and without a phonon or the flip of a spin nothing is absorbed between the two.", "The transition across r²SCAN's least direct gap, at the zone-boundary point k = (0.5, 0.5, 0), is forbidden or nearly so: its Kane energy 2|p|²/m is under 0.01 eV. No transition at that point up to 3.0 eV higher has a mean Kane energy of 1 eV.", "Some polarisation reaches 1 per μm at 5.70 eV, but from 5.92 to 6.15 eV none does, and only at 6.16 eV do they all. By axis, it is first reached at 6.16 eV across c and 5.70 eV along c. In between, the strongest absorption falls back to 0.05 per μm, at 6.02 eV.", "Up to 13 eV, the mean ε₂, smoothed by 0.1 eV, has peaks of 0.63 at 7.8 eV, 1.2 at 8.8 eV, 1.0 at 9.8 eV and 1.4 at 12.1 eV.", "The shift exceeds the gap that it corrects, so the strength of the absorption near the edge is uncertain. Where that absorption is strong, the index is uncertain too, even at long wavelengths. In a magnet one shift for all transitions is crude, and those within an ion's own shell, which colour many such crystals, are missing. r²SCAN misplaces the f levels of Gd, so the transitions from or to them are unreliable.", "A weaker band lies below the main absorption, and the onset at 1 per μm may be either's.", "The remaining notes are on the crystal's structure and ground state.", "The magnetic order is undecided, since the lowest states are too close to rank with confidence.", "The gap depends on the order: in r²SCAN and on the same k-points, another state, with opposed spins and no net moment, has a gap that is 0.20 eV wider.", "Without a U, the gap in r²SCAN of a compound with moments on an open d shell can be several times too narrow."]}, "run_times": {"this_property": ["HSE06 single point with band energies (12 atoms, 75 k-points, bands at 4 k-points, spin-polarised): 41 s on 16 vCPUs (Intel Xeon).", "r²SCAN single point with independent-particle optics (12 atoms, 256 k-points, 109 bands, k·p interpolation between the k-points, spin-polarised): 2.3 min on 4 vCPUs (AMD EPYC).", "r²SCAN single point with independent-particle optics (12 atoms, 256 k-points, 1 k-point for the optics, 30 empty bands, spin-polarised): 91 s on 4 vCPUs (AMD EPYC).", "Together these used 26 vCPU-minutes."]}}